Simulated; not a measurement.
{"formula": "BaIrGa3", "space_group": "P-1", "property": "relaxed structure and formation energy", "method": {"name": "r²SCAN", "program": "dft", "known_error": "On alloys and other crystals with few anions or none in our tests, it missed measured formation enthalpies by 0.05 eV per atom and volumes by 1.5% on average. Its competing phases and elements may have used any of our builds. Put on one zero, their energies agreed within 0.13 meV per atom in nine of ten, but about one magnetic run in fifty ended in another state."}, "notes": ["A learned potential took the relaxation's first steps, and DFT finished it. No distortion of lower symmetry was looked for, except any that an order of spins or orbitals brings, so the crystal may be unstable against one.", "The values with spin–orbit coupling rest on a further run, with no atom moved. All the others leave it out.", "The hull is built from a list of measured and predicted phases of these elements, in the same method. Most of those were relaxed by a learned potential and then loosely by DFT, which in a few left the potential's cell as it was.", "In our tests the cohesive energies of 22 transition metals missed by 0.4 eV per atom on average, and a compound carries its elements' errors in proportion.", "The states at the Fermi level are averaged over about 0.1 eV.", "A label such as Ga1 counts that element's sites, in the structure's order.", "The formation energy is relative to bcc Ba, fcc Ir and α-Ga."], "values": {"formation_energy_eV_per_atom": -0.548, "energy_above_hull_meV_per_atom": 45, "cohesive_energy_eV_per_atom": 4.08, "band_gap_eV": 0.0, "states_at_fermi_level_per_eV_per_atom": 0.21, "unenhanced_sommerfeld_coefficient_mJ_per_K2_per_mol_of_atoms": 0.48, "density_g_per_cm3": 7.41, "volume_Å3_per_atom": 24.13, "magnetic_order": "none", "formation_energy_with_spin_orbit_eV_per_atom": -0.543, "band_gap_with_spin_orbit_eV": 0.0, "states_at_fermi_level_with_spin_orbit_per_eV_per_atom": 0.2, "dimensions_of_bonding": 3, "is_polar": false, "nearest_neighbours_Å": {"Ir–Ga": 2.35, "Ga–Ga": 2.51, "Ba–Ga": 3.39}, "neighbours": {"Ba": "12 Ga at 3.39 to 4.08 Å, 3 Ir (1 at 3.79 and 2 at 3.84 Å) and 1 Ba at 4.16 Å", "Ir": "6 Ga at 2.35 to 2.62 Å and 3 Ba (1 at 3.79 and 2 at 3.84 Å)", "Ga1": "2 Ir at 2.37 Å (180° apart), 2 Ga at 3.01 Å and 4 Ba (2 at 3.40 and 2 at 3.63 Å) [2 more Ga at 3.46 Å]", "Ga2": "2 Ir at 2.35 Å (180° apart), 4 Ga (2 at 2.98 and 2 at 3.29 Å) and 4 Ba (2 at 3.44 and 2 at 3.73 Å) [2 more Ga at 3.46 Å]", "Ga3": "5 Ga (3 at 2.51 to 2.68 and 2 at 3.22 to 3.29 Å), 2 Ir at 2.62 Å and 4 Ba (2 at 3.39 to 3.46 and 2 at 3.92 to 4.06 Å)", "Ga4": "2 Ir at 2.46 and 2.49 Å, 4 Ga at 2.51 to 3.01 Å and 4 Ba at 3.49 to 4.08 Å [3 more Ga at 3.97 to 4.08 Å]"}, "lowest_mixture_of_other_formulas": [{"formula": "BaIr2Ga3", "space_group": "Cmcm", "share_of_atoms": 0.6, "formation_energy_eV_per_atom": -0.632, "structure_is_from": "OQMD"}, {"formula": "BaGa4", "space_group": "I4/mmm", "share_of_atoms": 0.25, "formation_energy_eV_per_atom": -0.509, "structure_is_from": "the Materials Project"}, {"formula": "BaGa2", "space_group": "P6/mmm", "share_of_atoms": 0.15, "formation_energy_eV_per_atom": -0.577, "structure_is_from": "the Materials Project"}], "energy_above_that_mixture_meV_per_atom": 45}, "structure": {"cell": {"a": 4.92, "b": 6.915, "c": 7.47, "alpha": 76.52, "beta": 77.75, "gamma": 89.2}, "sites": [["Ba", "2i", 0.3774, 0.1738, 0.2658], ["Ir", "2i", 0.0826, 0.6961, 0.2029], ["Ga", "1a", 0, 0, 0], ["Ga", "1c", 0, 0.5, 0], ["Ga", "2i", 0.1991, 0.5953, 0.5382], ["Ga", "2i", 0.4331, 0.3092, 0.7596]], "relaxed_in": "r²SCAN", "before_relaxation": {"source": "a calculated one from the Alexandria database", "space_group": "P-1", "cell": {"a": 4.98, "b": 6.963, "c": 7.502, "alpha": 77.08, "beta": 77.28, "gamma": 89.5}, "sites": [["Ba", "2i", 0.3755, 0.1759, 0.2653], ["Ir", "2i", 0.0879, 0.6984, 0.2042], ["Ga", "1a", 0, 0, 0], ["Ga", "1c", 0, 0.5, 0], ["Ga", "2i", 0.1987, 0.5963, 0.5412], ["Ga", "2i", 0.4287, 0.3048, 0.7609]]}}, "notes_on_the_results": {"notes": ["Another structure of this formula, one from OQMD in space group Imma, lies 45 meV per atom below the crystal. That structure has a formation energy of −0.593 eV per atom and 22.2 Å³ per atom, and is listed with 10 atoms in its primitive cell. On its own mesh of k-points, that structure's gap is zero in r²SCAN.", "No lower state came from starting with parallel or opposed spins.", "It has no gap, as the valence and conduction bands overlap, by at least 0.48 eV.", "With spin–orbit coupling it has no gap, as the valence and conduction bands overlap by at least 0.41 eV. Without it there is none, as they overlap by at least 0.48 eV. The two overlaps come from different k-points, so a change in them needn't all be the coupling's."]}, "run_times": {"relaxation_and_ground_state": ["The learned potential PET-MAD, first guess at the structure, which DFT may not use (10 atoms): 11 s on 4 vCPUs (AMD EPYC).", "r²SCAN single point (10 atoms, 45 k-points, spin-polarised): 38 s on 4 vCPUs (Intel Xeon).", "r²SCAN single point, 11 runs: from 6 s (10 atoms, 160 k-points, light settings) to 31 s (20 atoms, 72 k-points, spin-polarised, light settings) on 16 vCPUs, summing to 3.2 min.", "r²SCAN relaxation (10 atoms, 180 k-points, 8 steps): 36 s on 16 vCPUs (Intel Xeon).", "r²SCAN single point with band energies, 3 runs (10 atoms, 200 k-points): from 14 s (bands at 60 k-points) to 25 s (bands at 482 k-points) on 16 vCPUs (Intel Xeon), summing to 59 s.", "r²SCAN single point with density of states (10 atoms, 90 k-points, 720-point k-mesh for the density of states): 10 s on 16 vCPUs (AMD EPYC).", "r²SCAN+SOC single point with density of states (10 atoms, 90 k-points, 720-point k-mesh for the density of states): 52 s on 16 vCPUs (AMD EPYC).", "r²SCAN+SOC single point with band energies (10 atoms, 90 k-points, bands at 16 k-points): 12 s on 16 vCPUs (AMD EPYC).", "Together these used 1.7 vCPU-hours."]}}